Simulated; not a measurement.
{"what": "The passage of one Y atom through monolayer 1H-WS₂ with one W vacancy.", "series": ["Metals through monolayer 1H-WS₂ with one W vacancy (the metal changes)", "Y through openings in monolayer 1H-WS₂ (the opening changes)", "Y through sheets with one metal vacancy (the sheet changes)"], "method": "Plane-wave PAW DFT in our DFT code, with a smooth cutoff about 330 eV, Gaussian smearing of 0.01 eV, a dipole correction and a search for lower electronic states at each minimum and top. Structures, and every value that names no other method, are from r²SCAN+rVV10 on Γ alone, at its own lattice constant. The values of HSE06+rVV10, rev-vdW-DF2, RPBE are single points at those structures, and not their own minima or saddles. HSE06's rVV10 has our DFT code's own fitted damping. RPBE has no dispersion. Each value under energies includes the change that r²SCAN+rVV10 gave on a Γ-centred 3×3 k-mesh. The periodic cell is neutral, with one guest, and the sheet free-standing, with no substrate, metal film or field. Energies are static, with no zero-point or thermal terms, and with collinear spin and no spin–orbit coupling.", "search": "The learned potential PET-MAD-S 1.6 proposed the structures: it dropped the atom on up to ten spots of each face (or of one, where they're alike) and put it at 16 random places in the sheet, all within 2.4 Å of the defect's middle, and relaxed 3 ways through, of which 1 had its minima relaxed in DFT. The minima and tops given here were then relaxed in r²SCAN+rVV10, with every atom free and the cell fixed, the tops by a climbing elastic band. The atom was also dropped into the widest channel in r²SCAN+rVV10 itself. The path is the lowest over all those hops, which may be joined through copies by symmetry. Hops that looked far lower than the highest weren't climbed. No path was tried on which the atom stays behind in place of one of the sheet's, so a lower route may exist.", "lab_check": "The barriers are unchecked, as we found no measured one for a metal's passage through a known opening. Against related measurements, mostly on supported sheets or bulk crystals, r²SCAN+rVV10 missed two of our marks. Taking a top under the free atom's energy plus 0.3 eV as passable, it gave 4 of 5 reported outcomes (3 of them inferred with DFT's help), but not the only one that was blocked, Au at bilayer silica. For K on graphene it gave a binding 46% (0.46 eV) stronger, and a height just over 7% lower, than those on graphite, against marks of 25% and 7%. It met our marks on 6 bond lengths in graphene's holes (1.2% off on average; 4 are EXAFS fits of N-doped carbon powders) and on adatoms' sites and magnetism (5 of 6 right, but not Co's site).", "known_errors": "The search can miss a lower path or minimum. A second one, with other random starts and twice the effort, moved 5 of 58 random cases' barriers by over 0.1 eV: one down by 0.4 eV (53%), and four up by 8 to 14%. Another learned potential led DFT to a barrier over 0.1 eV lower in 2 of 27 (by 4 to 5%), and to such a deeper minimum in 1 of 28 (by 7% of its binding). Cells about twice as large moved 10 barriers by 0.05 eV on average (1.5% of their mean, but 45% of the smallest), and their binding energies by up to 7%, though the cases that depend most on the k-mesh weren't among them. In 4 cases VASP, on the same structures, differed by up to 0.02 eV in the barrier (at most 8%) and up to 0.13 eV in the binding energy (29% of that one).", "definitions": "A minimum counts if the guest has pulled none of the sheet's atoms from its place and lies within 3.2 Å of the defect's axis, or else only where no other was found. A landing is the lowest such one that an atom dropped from that side relaxed into, which can lie within the sheet, or at which the proposed paths stopped at over 2.1 Å from the middle on that side, if the way from there has the same top. A barrier is the path's top over that landing, so it leaves out the energy to get away again afterwards. The binding energy is the free atom's and the empty sheet's, less that of the deepest minimum that counts, which needn't lie on the path. A height is over the sheet's middle plane, as that lies about the atom. The solid metal is hcp Y.", "empty_sheet": {"cell": "W26S54", "unstrained_lattice_constant_A": 3.17, "faces_are_alike": true, "widest_straight_channel_radius_to_the_nuclei_A": 1.91, "cell_moment_muB": {"r²SCAN+rVV10": 0.0, "HSE06+rVV10": 0.0, "rev-vdW-DF2": 0.0, "RPBE": 0.0}, "highest_filled_and_lowest_empty_level_from_the_upper_vacuum_eV": {"r²SCAN+rVV10": [-5.85, -5.22], "HSE06+rVV10": [-6.18, -5.13]}, "about": "This is the lowest form that was found from starts near the plain cut. One whose atoms have hopped to other sites could be lower.", "largest_move_as_the_opening_relaxed_A": 0.09}, "free_atom_moment_muB": {"r²SCAN+rVV10": 1.0, "HSE06+rVV10": 1.0, "rev-vdW-DF2": 1.0, "RPBE": 1.0}, "outcome": "A trap lies on the path, out of which the atom has to climb about 3.8 eV in r²SCAN+rVV10, more than the barrier from above. In r²SCAN+rVV10 the opening holds the atom 8.5 eV more tightly than the perfect sheet does, so getting away costs more than passing.", "energies": {"barrier_from_above_eV": {"r²SCAN+rVV10": 0.16, "HSE06+rVV10": 0.0, "rev-vdW-DF2": 0.19, "RPBE": 0.21}, "binding_energy_eV": {"r²SCAN+rVV10": 10.44, "HSE06+rVV10": 11.15, "rev-vdW-DF2": 9.87, "RPBE": 8.86}, "top_over_the_free_atom_eV": {"r²SCAN+rVV10": -6.75, "HSE06+rVV10": -7.21, "rev-vdW-DF2": -6.28, "RPBE": -5.48}, "top_over_the_deepest_minimum_eV": {"r²SCAN+rVV10": 3.69, "HSE06+rVV10": 3.94, "rev-vdW-DF2": 3.59, "RPBE": 3.38}, "deepest_minimum_over_the_solid_metal_eV": {"r²SCAN+rVV10": -6.11}, "top_over_the_solid_metal_eV": {"r²SCAN+rVV10": -2.41}, "deepest_minimum_over_an_adatom_on_the_perfect_sheet_eV": {"r²SCAN+rVV10": -8.46, "HSE06+rVV10": -9.31, "rev-vdW-DF2": -7.94, "RPBE": -7.63}, "top_over_an_adatom_on_the_perfect_sheet_eV": {"r²SCAN+rVV10": -4.77, "HSE06+rVV10": -5.37, "rev-vdW-DF2": -4.35, "RPBE": -4.25}}, "agreement": {"barrier_from_above": "The 4 functionals span 0.21 eV (131% of r²SCAN+rVV10's value), and agree on the sign.", "binding_energy": "The 4 functionals span 2.29 eV (22% of r²SCAN+rVV10's value), and agree on the sign.", "top_over_the_free_atom": "The 4 functionals span 1.73 eV (26% of r²SCAN+rVV10's value), and agree on the sign."}, "landing_from_above": {"height_A": 2.81, "nearest_neighbours_A": {"S": [2.46, 2.46, 2.46]}, "guest_hirshfeld_moment_muB": 0.02, "guest_bader_charge_e": 1.87, "largest_move_of_a_sheet_atom_A": 0.32, "cell_moment_muB": {"r²SCAN+rVV10": 1.0, "HSE06+rVV10": 1.0, "rev-vdW-DF2": 1.0, "RPBE": 1.0}, "highest_filled_and_lowest_empty_level_from_the_upper_vacuum_eV": {"r²SCAN+rVV10": [-4.43, -4.09], "HSE06+rVV10": [-4.64, -3.91]}}, "deepest_minimum": {"height_A": -0.0, "nearest_neighbours_A": {"S": [2.61, 2.61, 2.61, 2.61, 2.61, 2.61], "W": [3.28, 3.28, 3.29, 3.29, 3.29, 3.29]}, "guest_hirshfeld_moment_muB": 0.07, "guest_bader_charge_e": 1.78, "largest_move_of_a_sheet_atom_A": 0.17, "cell_moment_muB": {"r²SCAN+rVV10": 1.0, "HSE06+rVV10": 1.0, "rev-vdW-DF2": 1.0, "RPBE": 1.0}, "highest_filled_and_lowest_empty_level_from_the_upper_vacuum_eV": {"r²SCAN+rVV10": [-5.78, -5.48], "HSE06+rVV10": [-6.03, -5.37]}}, "top_of_the_path": {"height_A": 2.24, "nearest_neighbours_A": {"S": [2.44, 2.44, 2.45]}, "guest_hirshfeld_moment_muB": 0.03, "guest_bader_charge_e": 1.92, "largest_move_of_a_sheet_atom_A": 0.6, "cell_moment_muB": {"r²SCAN+rVV10": 1.0, "HSE06+rVV10": 1.0, "rev-vdW-DF2": 1.0, "RPBE": 1.0}, "highest_filled_and_lowest_empty_level_from_the_upper_vacuum_eV": {"r²SCAN+rVV10": [-4.7, -4.36], "HSE06+rVV10": [-4.9, -4.23]}, "energy_of_bending_the_sheet_alone_eV": 1.46}, "path": {"about": "From above to below, in r²SCAN+rVV10, without the finer mesh. Energies count from the landing from above, and the images' include the smearing's entropy.", "steps": [{"minimum_eV": 0.0, "height_A": 2.81, "nearest_neighbours_A": {"S": [2.46, 2.46, 2.46]}}, {"hop": "climbed", "top_eV": 0.17, "images_height_A": [2.81, 2.24, 1.33, 0.64, 0.25, -0.0], "images_eV": [0.0, 0.17, -1.04, -2.77, -3.43, -3.6], "images_cell_moment_muB": [1.0, 1.0, 1.0, 1.0, 1.0, 1.0]}, {"minimum_eV": -3.6, "height_A": -0.0, "nearest_neighbours_A": {"S": [2.61, 2.61, 2.61, 2.61, 2.61, 2.61], "W": [3.28, 3.28, 3.29, 3.29, 3.29, 3.29]}}, {"hop": "a copy of another by symmetry", "top_eV": 0.17, "images_height_A": [0.0, -0.25, -0.64, -1.33, -2.24, -2.81], "images_eV": [-3.6, -3.43, -2.77, -1.04, 0.17, 0.0], "images_cell_moment_muB": [1.0, 1.0, 1.0, 1.0, 1.0, 1.0]}, {"minimum_eV": 0.0, "height_A": -2.81, "nearest_neighbours_A": {"S": [2.46, 2.46, 2.46]}}], "crosses_this_far_from_the_axis_A": 0.0}, "structures": {"about": "Cartesian positions in Å, from r²SCAN+rVV10, of the guest and of 24 of the sheet's atoms about its way.", "cell": [[14.265, 8.236, 0.0], [-14.265, 8.236, 0.0], [0.0, 0.0, 17.0]], "empty": ["W 3.18 -0.07 0.00", "S -3.12 1.80 1.54", "S -3.12 1.80 -1.54", "S 1.66 -0.96 1.56", "S 1.66 -0.96 -1.56", "W -1.53 2.79 0.00", "S 0.00 1.92 1.56", "S 0.00 1.91 -1.56", "S -1.59 4.62 1.56", "S -1.59 4.62 -1.56", "W 1.53 2.79 0.00", "S 3.12 1.80 1.54", "S 3.12 1.80 -1.54", "S 1.59 4.62 -1.56", "W -1.65 -2.72 0.00", "S 0.00 -3.61 1.54", "S 0.00 -3.61 -1.54", "W 1.65 -2.72 0.00", "S -3.21 -3.69 1.56", "S -4.80 -0.94 1.56", "S -4.80 -0.94 -1.56", "W -3.18 -0.07 0.00", "S -1.66 -0.96 1.56", "S -1.66 -0.96 -1.56"], "landing_from_above": ["Y 0.02 -0.01 2.93", "W 3.25 -0.05 0.00", "S -3.21 1.85 1.60", "S -3.13 1.81 -1.51", "S 1.86 -1.07 1.69", "S 1.65 -0.95 -1.44", "W -1.61 2.80 0.07", "S 0.00 2.16 1.77", "S 0.01 1.79 -1.31", "S -1.62 4.68 1.58", "S -1.59 4.58 -1.55", "W 1.57 2.83 0.04", "S 3.17 1.82 1.55", "S 3.12 1.81 -1.54", "S 1.58 4.60 -1.56", "W -1.67 -2.77 0.04", "S 0.01 -3.66 1.55", "S -0.01 -3.60 -1.54", "W 1.66 -2.79 0.00", "S -3.25 -3.74 1.57", "S -4.86 -0.94 1.58", "S -4.76 -0.92 -1.55", "W -3.23 -0.01 0.07", "S -1.87 -1.07 1.77", "S -1.55 -0.90 -1.31"], "deepest_minimum": ["Y -0.01 -0.01 0.00", "W 3.28 -0.04 0.00", "S -3.15 1.81 1.54", "S -3.15 1.81 -1.54", "S 1.78 -1.03 1.60", "S 1.78 -1.03 -1.60", "W -1.59 2.87 0.00", "S 0.00 2.06 1.60", "S 0.00 2.06 -1.60", "S -1.60 4.67 1.57", "S -1.60 4.67 -1.57", "W 1.60 2.86 0.00", "S 3.16 1.82 1.54", "S 3.16 1.82 -1.54", "S 1.60 4.67 -1.57", "W -1.70 -2.83 0.00", "S -0.01 -3.63 1.54", "S -0.01 -3.63 -1.54", "W 1.70 -2.81 0.00", "S -3.25 -3.73 1.58", "S -4.85 -0.95 1.58", "S -4.85 -0.95 -1.58", "W -3.30 -0.06 0.00", "S -1.80 -1.04 1.60", "S -1.80 -1.04 -1.60"], "top_of_the_path": ["Y -0.02 0.01 2.45", "W 3.28 -0.06 0.01", "S -3.24 1.87 1.67", "S -3.10 1.79 -1.44", "S 2.02 -1.16 1.74", "S 1.67 -0.96 -1.41", "W -1.62 2.83 0.15", "S 0.00 2.39 1.91", "S 0.01 1.76 -1.16", "S -1.64 4.75 1.59", "S -1.58 4.55 -1.52", "W 1.57 2.86 0.10", "S 3.19 1.81 1.57", "S 3.08 1.81 -1.51", "S 1.57 4.59 -1.55", "W -1.69 -2.79 0.10", "S 0.03 -3.67 1.57", "S -0.02 -3.57 -1.51", "W 1.69 -2.81 0.01", "S -3.29 -3.79 1.58", "S -4.93 -0.96 1.59", "S -4.73 -0.91 -1.52", "W -3.26 -0.01 0.15", "S -2.07 -1.20 1.91", "S -1.52 -0.89 -1.16"]}, "run_times": ["relaxation with r²SCAN+rVV10 in our DFT code (3 atoms): 5 s on 8 vCPUs (AMD EPYC).", "starting structures, relaxed by the learned potential PET-MAD-S 1.6 (80 atoms): 46 s on 4 vCPUs (AMD EPYC).", "r²SCAN+rVV10 relaxations in our DFT code, with searches for lower electronic states, 25 runs (80 to 81 atoms): 65 to 547 s each on 16 vCPUs (AMD EPYC, Intel Xeon).", "a search for resting places and paths, by the learned potential PET-MAD-S 1.6 (81 atoms): 347 s on 8 vCPUs (AMD EPYC).", "r²SCAN+rVV10 climbing elastic band in our DFT code, with a search for lower electronic states at its top (81 atoms): 958 s on 16 vCPUs (Intel Xeon).", "single points in our DFT code, with searches for lower electronic states, by r²SCAN+rVV10, rev-vdW-DF2, RPBE, 5 runs (1 to 81 atoms): 49 to 1,682 s each on 16 vCPUs (AMD EPYC, Intel Xeon).", "HSE06+rVV10 single point in our DFT code, started from r²SCAN+rVV10's, with searches for lower electronic states, 3 runs (81 atoms): 1,665 to 2,455 s each on 16 vCPUs (AMD EPYC, Intel Xeon).", "single points in our DFT code, with searches for lower electronic states, by r²SCAN+rVV10 (80 atoms): 187 s on 16 vCPUs (Intel Xeon).", "HSE06+rVV10 single point in our DFT code, started from r²SCAN+rVV10's, with searches for lower electronic states, 2 runs (1 to 80 atoms): 14 to 31 s each on one H200.", "r²SCAN+rVV10 relaxation of the solid metal in our DFT code (2 atoms): 35 s on 8 vCPUs (AMD EPYC)."]}